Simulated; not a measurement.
{"formula": "Tl2Hg3S4", "space_group": "C2/c", "property": "an insulator's optical gap, which is its quasiparticle gap less the exciton's binding", "method": {"name": "G₀W₀ with the Wannier–Mott model, starting from the crystal as relaxed in r²SCAN+rVV10", "program": "dft", "as_run": ["Optical gap by G₀W₀, with the Wannier–Mott model in place of the Bethe–Salpeter equation, in the DFT code, from r²SCAN's states on its structure from r²SCAN+rVV10. Spin–orbit coupling, phonons and the ions' screening are left out."], "by_quantity": ["optical gap: G₀W₀ and the Wannier–Mott model, for the lowest exciton, which may be dark or indirect; estimated for the indirect exciton, with the direct one at 2.53 eV, and with the binding by the Wannier–Mott model"], "in_general": "The lowest singlet exciton's binding energy is taken off G₀W₀'s gap from r²SCAN, which copper can make 1 eV too low. Spin–orbit coupling, phonons and the ions' screening are left out. The result missed 45 measured optical gaps above 3 eV by 0.4 eV on average, against HSE06's 0.8. It was 0.3 eV too high in d⁰ and f⁰ oxides under 5 eV, probably partly because our basis is incomplete, and averaged 0.3 too low above 5 eV. The DFT code calculates the quasiparticle levels and solves the equation. Our own scripts extrapolate both in k-points and basis, subtract the binding from the gap, and solve the Wannier–Mott model for an exciton that is too wide.", "caveats": ["No parameter was fitted to measurement, but r²SCAN is G₀W₀'s usual start here because it came nearest to measured gaps in tests, which may have included this crystal."]}, "notes": ["Optical gap by G₀W₀, with the Wannier–Mott model in place of the Bethe–Salpeter equation, in the DFT code, from r²SCAN's states on its structure from r²SCAN+rVV10. Spin–orbit coupling, phonons and the ions' screening are left out."], "caution": "Some of these results are doubtful; see the notes after them.", "structure": {"cell": {"a": 11.538, "b": 6.734, "c": 12.999, "beta": 114.91}, "sites": [["Tl", "8f", 0.1744, 0.0786, 0.0499], ["Hg", "4e", 0, 0.125, 0.25], ["Hg", "8f", 0.059, 0.3869, 0.6527], ["S", "8f", 0.0888, 0.3516, 0.4265], ["S", "8f", 0.1804, 0.1117, 0.7556]], "relaxed_in": "r²SCAN+rVV10", "starting_structure": "a measured one from the Crystallography Open Database"}, "values": {"optical_gap_by_G₀W₀_and_the_Wannier–Mott_model_in_eV": "2.39 (estimated for the indirect exciton, with the direct one at 2.53 eV, and with the binding by the Wannier–Mott model)", "energy_of_the_lowest_direct_exciton_by_G₀W₀_and_the_Wannier–Mott_model_in_eV": 2.53, "excess_of_the_least_direct_gap_over_the_band_gap_by_G₀W₀_before_the_exciton_in_eV": 0.15, "binding_energy_of_the_exciton_that_the_optical_gap_counts_in_eV": "0.09 (by the Wannier–Mott model)", "band_gap_by_G₀W₀_before_the_exciton_in_eV": 2.48, "is_found_to_have_a_dark_or_weak_lowest_exciton_with_no_bright_line_within_0.4_eV_(counted_as_no_if_its_brightness_isn't_calculated)": false}, "notes_on_the_results": {"notes": ["Band gap by G₀W₀: 2.48 eV, indirect, from the zone-boundary point k = (0.5, 0.5, 0) to Γ. The least direct gap is 2.62 eV, at the zone-boundary point k = (0.5, 0.5, 0). Here k is in the reciprocal axes of the conventional cell.", "The exciton is too wide for the equation's k-meshes, so its binding there isn't settled. The Wannier–Mott model stands in, with r²SCAN's masses and an electronic permittivity of 8.35 by perturbation theory. It gives a binding energy of 0.09 eV. These bands suit that model poorly, so the value is rough. The model is solved variationally, with a hydrogen-like orbit that has its own radius along each axis, since a mean over directions would bind this exciton too weakly. The exciton's brightness isn't calculated.", "Optical gap: 2.39 eV, with a numerical error of about 0.07 eV. That is an estimate of the indirect exciton's energy. Only the direct exciton is calculated, which lies at 2.53 eV, and the indirect one is taken to be bound as strongly. Light makes an indirect exciton only with a phonon, so absorption begins weakly.", "Spin–orbit coupling changes r²SCAN's gap by under 0.02 eV, which isn't included."], "on_the_method": {"caveats": ["The exciton is too wide for the equation's k-meshes, so its binding there isn't settled. The Wannier–Mott model stands in, with r²SCAN's masses and an electronic permittivity of 8.35 by perturbation theory. It gives a binding energy of 0.09 eV. These bands suit that model poorly, so the value is rough.", "Optical gap: 2.39 eV, with a numerical error of about 0.07 eV. That is an estimate of the indirect exciton's energy."], "uncertainty_of_the_calculation": {"optical gap": "0.07 eV"}}}, "run_times": {"this_calculation": ["G₀W₀@r²SCAN quasiparticle energies with their ground state (18 atoms, 4 k-points, 1,150 bands, 100 eV screening cutoff): 43 s on 4 vCPUs (Intel Xeon).", "G₀W₀@r²SCAN quasiparticle energies with their ground state, 3 runs (18 atoms): from 19 s (4 k-points, 1,245 bands, 105 eV screening cutoff) to 65 s (4 k-points, 2,330 bands, 165 eV screening cutoff) on 16 vCPUs, summing to 1.9 min.", "G₀W₀@r²SCAN quasiparticle energies with their ground state (18 atoms, 4 k-points, 4,486 bands, 260 eV screening cutoff): 1.9 min on 60 vCPUs (AMD EPYC).", "r²SCAN+rVV10 single point with band energies (18 atoms, 24 k-points, bands at 3 k-points): 12 s on 4 vCPUs (Intel Xeon 6975P-C).", "r²SCAN single point, 2 runs (18 atoms): 11 s (24 k-points) and 25 s (96 k-points) on 4 vCPUs (Intel Xeon 6975P-C).", "r²SCAN single point with band energies, 5 runs (18 atoms, 24 k-points): from 7 s (bands at 2 k-points) to 27 s (bands at 17 k-points) on 4 vCPUs, summing to 96 s.", "r²SCAN single point with band energies, 3 runs (18 atoms, 96 k-points): from 7 s (bands at 1 k-point) to 26 s (bands at 12 k-points) on 16 vCPUs (AMD EPYC), summing to 45 s.", "r²SCAN DFPT permittivity and Born charges with their ground state (18 atoms, 64 k-points, 400-point k-mesh for the field's response in a reduced basis): 12 min on 16 vCPUs (AMD EPYC).", "BSE@r²SCAN singlet and triplet excitons with their ground state and RPA screening, 3 runs (18 atoms, 11 valence and 6 conduction bands, 368 empty bands in the screening, 50 eV screening cutoff): from 53 s (16 k-points) to 6.9 min (32 k-points) on 16 vCPUs, summing to 10 min.", "r²SCAN+SOC single point with band energies (18 atoms, 24 k-points, with a search for the band edges over many further k-points): 4 s on one H100 GPU.", "Together these used 8.6 vCPU-hours and 4 s of an H100."]}}